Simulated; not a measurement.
{"formula": "Na4Ag3BaF12", "space_group": "Im-3", "property": "electric field gradients and quadrupole couplings", "method": {"name": "r²SCAN", "program": "dft", "known_error": "In our tests on 74 crystals, none a known magnet or with a U, 83 quadrupole couplings lay typically 10% from the measured ones, but small ones can be far off, and in four salts with nearly degenerate d orbitals Fe's Mössbauer splittings were mostly 1.6 to 3 times too large."}, "notes": ["The gradients are for atoms at rest. Vzz is the tensor's principal value of largest size. A coupling is the size of eQVzz/h, for the isotope's tabulated quadrupole moment Q (Stone, IAEA, INDC(NDS)-0833, 2021).", "The gradients are those of the magnetic state, whose order, uneven filling of the orbitals or slight distortion can give a site a gradient or an asymmetry that the structure's symmetry forbids. Where it makes a site's atoms differ, the largest is given. An NQR line leaves out the hyperfine field of that order, which would split it.", "The remaining notes are on the crystal's structure and ground state.", "r²SCAN can choose the wrong magnetic order, or give one to a crystal that really has none."], "caution": "Some of these results are doubtful; see the notes after them.", "structure": {"cell": {"a": 8.236}, "sites": [["Na", "8c", 0.25, 0.25, 0.25], ["Ag", "6b", 0, 0.5, 0.5], ["Ba", "2a", 0, 0, 0], ["F", "24g", 0, 0.1655, 0.3071]], "relaxed_in": "r²SCAN", "starting_structure": "a calculated one from the Alexandria database"}, "values": {"sites": {"Na": {"Vzz_1e21_V_per_m2": 0.129, "asymmetry": 0.0, "Vzz_axis": "along ⟨111⟩", "isotope": "23Na", "quadrupole_coupling_size_MHz": 0.323, "highest_NQR_line_MHz": 0.162}, "Ag": {"Vzz_1e21_V_per_m2": 5.92, "asymmetry": 0.83}, "Ba": {"Vzz_1e21_V_per_m2": 0.0}, "F": {"Vzz_1e21_V_per_m2": 10.2, "asymmetry": 0.04}}}, "ground_state": {"method": "r²SCAN", "program": "dft", "energy_above_hull_meV_per_atom": 0, "magnetic_order": "ferromagnetic", "kind_of_order_is_decided_in_this_method": false}, "notes_on_the_results": {"notes": ["Among the atoms of Na, Vzz lies along 4 different directions.", "Where the asymmetry is near 1, Vzz's sign and axis say little.", "The remaining notes are on the crystal's structure and ground state.", "The magnetic order is undecided, since the lowest states are too close to rank with confidence.", "Without a U, the gap in r²SCAN of a compound with moments on an open d shell can be several times too narrow."]}, "run_times": {"this_property": ["r²SCAN single point with electric field gradients (20 atoms, 6×6×6 k-mesh, spin-polarised): 20 s on 16 vCPUs (Intel Xeon)."]}}